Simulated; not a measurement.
{"formula": "KOs2O6", "space_group": "Fd-3m", "property": "relaxed structure and ground state", "method": {"name": "revPBE", "program": "dft", "in_general": "The crystal is relaxed with density functional theory in a plane-wave PAW code, using revPBE, a GGA functional, with spin. DFT starts from a learned potential's guess (PET-MAD or PET-OMat) where that lies near the starting structure, and from the starting structure too where the guess goes far. A few collinear magnetic orders are tried wherever a moment survives, and the relaxation keeps the starting symmetry unless such an order lowers it. All this is at 0 K, for perfectly ordered crystals, without zero-point energy, spin–orbit coupling, a Hubbard U or long-range dispersion forces."}, "values": {"volume_Å3_per_atom": 14.91, "density_g_per_cm3": 6.38, "formation_energy_eV_per_atom": -1.081, "band_gap_eV": 0.0, "magnetic_order": "none"}, "structure": {"origin_choice": 2, "cell": {"a": 10.239}, "sites": [["K", "8a", 0.125, 0.125, 0.125], ["Os", "16d", 0.5, 0.5, 0.5], ["O", "48f", 0.435, 0.125, 0.125]], "relaxed_in": "revPBE", "starting_structure": "a measured one from the Crystallography Open Database", "before_relaxation": {"space_group": "Fd-3m", "origin_choice": 2, "cell": {"a": 10.086}, "sites": [["K", "8a", 0.125, 0.125, 0.125], ["Os", "16d", 0.5, 0.5, 0.5], ["O", "48f", 0.436, 0.125, 0.125]]}}, "measured": ["Measured at an unlisted temperature: a = 10.086 Å (Journal of Solid State Chemistry 179, 336, 2006; COD 1529026). The relaxed volume is 4.6% larger. In the measured cell, the relaxed fractional coordinates put every atom within 0.01 Å of its measured place."], "notes_on_the_results": {"notes": ["Relaxed KOs₂O₆: space group Fd-3m, 18 atoms in the primitive cell, 14.91 Å³ per atom, 6.38 g/cm³", "Neighbours: K has 18 O (6 at 3.17 and 12 at 3.67 Å). Os has 6 O at 1.93 Å [OsO₆ octahedron]. O has 2 Os at 1.93 Å (140° apart) and 3 K (1 at 3.17 and 2 at 3.67 Å). The shortest Os–Os distance is 3.62 Å.", "Formation energy: −1.081 eV per atom, from bcc K (space group Im-3m), hcp Os (space group P6_3/mmc) and O₂ molecules.", "Magnetism: no moments. No lower state came from starting with parallel or opposed spins.", "Band gap (revPBE): none, so it is a metal. The density of states at the Fermi level, averaged over about 0.1 eV, is 0.31 per eV per atom."]}, "run_times": {"this_calculation": ["revPBE single point, 9 runs: from 5 s (18 atoms, 4×4×4 k-mesh, light settings) to 24 s (36 atoms, 32 k-points, spin-polarised, light settings) on 4 vCPUs, summing to 1.8 min.", "revPBE relaxation (18 atoms, 6×6×6 k-mesh, 5 steps): 10 s on 4 vCPUs (AMD EPYC).", "revPBE single point with band energies (18 atoms, 6×6×6 k-mesh, bands at 47 k-points): 12 s on 4 vCPUs (AMD EPYC).", "Together these used 8.5 vCPU-minutes."]}}